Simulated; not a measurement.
{"formula": "La2Rh2Sn", "space_group": "Immm", "property": "band gap", "method": {"name": "HSE06, without phonons or spin–orbit coupling", "program": "dft", "known_error": "In our tests HSE06 closed several narrow gaps, of up to 0.3 eV, and an optical one of 0.75 eV. A zero can also be false where the real crystal has a lower symmetry."}, "caution": "The crystal's structure or ground state is in some doubt; see the notes after the results.", "values": {"band_gap_eV": 0.0, "band_gap_with_spin_orbit_eV": null}, "structure": {"cell": {"a": 4.54, "b": 5.965, "c": 8.665}, "sites": [["La", "4i", 0, 0, 0.2946], ["Rh", "4g", 0, 0.2661, 0], ["Sn", "2b", 0, 0.5, 0.5]], "relaxed_in": "r²SCAN", "starting_structure": "a calculated one from the Alexandria database"}, "ground_state": {"method": "r²SCAN", "program": "dft", "energy_above_hull_meV_per_atom": 36, "band_gap_eV": 0.0, "band_gap_with_spin_orbit_eV": 0.0, "magnetic_order": "none"}, "notes_on_the_results": {"notes": ["HSE06 with spin–orbit coupling wasn't run, since so plain a metal would have no gap with it either.", "The remaining notes are on the crystal's structure and ground state.", "Another structure of this formula, one from Alexandria in space group C2/c, lies 30 meV per atom below the crystal."]}, "run_times": {"this_property": ["HSE06 single point with band energies (5 atoms, 180 k-points, bands at 10 k-points): 13 s on 16 vCPUs (AMD EPYC)."]}}